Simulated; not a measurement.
{"material": "amorphous SiO₂/largely crystalline HfO₂ with an oxide layer of 75% Ta and 25% V", "family": "dipole layers between amorphous silica and largely crystalline hafnia", "design": {"dopant": "Ta", "codopant": "V", "share": 25}, "added_cations_1e14_per_cm2": {"Ta": 5.44, "V": 1.81}, "method": "Learned potentials made this structure. NEP89 quenched the two films, and PET-MAD relaxed them, and then, with every mass set to 25 u, melted the middle of the stack at 5000 K, held it at 3200 K for 4.5 ps, cooled it to 1400 K in 9 ps and then to 100 K, and relaxed it. r²SCAN at 500 eV (PAW, Γ point, dipole correction) then relaxed it for up to 12 steps, towards 0.12 eV/Å. Atoms tagged 0 stayed where the potentials put them, and those tagged 2 moved as one body. The undoped stacks' and crystalline oxides' values were calculated beforehand in the DFT code, with the same PAW files. A threshold shift is the vacuum step of a blank, which is the same stack with a layer of HfO₂, less this stack's.", "check_against_measurements": "This method missed its check: for six elements, differences between mean shifts were 0.32 V off, where 0.25 was allowed and predicting no change gives 0.44. That supports a large change's direction, and not its size. The other quantities are unchecked. No measured shift was compared for V.", "limits": "There is no silicon channel, gate metal or fixed charge, and the layer was put at the interface by hand. The potentials have no explicit long-range electrostatics. PET-MAD's energies favour large dipoles more than r²SCAN's do, so it probably exaggerates differences between layers. The slab's free faces can set its gap. The melt's height is fixed by an assumed volume for each oxide, which the added thickness mostly repeats.", "note": "This is one small glass. Its step scatters from glass to glass by 0.6 to 1.2 V, depending on the layer, so only the mean of many is a prediction. A state's shares are as the DFT code divides it among the atoms, and another division would give other shares.", "zero_of_the_shifts": "The blank only adds HfO₂ to HfO₂, which should shift nothing, yet its vacuum step lies 0.26 ± 0.05 V from that of the stack with no layer, for an unknown cause. So the zero of these shifts is unsure by about that much, and those from the blank were mostly more negative than the measured ones. This layer's mean shift is negative from the blank and positive from the stack with no layer, so the calculation doesn't show which way it moves a threshold.", "threshold_shift_of_all_cells_V": {"mean": -0.199, "standard_error": 0.051, "cells": 126, "mean_from_the_stack_with_no_layer": 0.058}, "r2SCAN": {"vacuum_step_hafnia_less_silica_eV": -2.885, "slab_gap_eV": 0.713, "highest_filled_state_shares": {"Si": 0.05, "O": 0.95, "Hf": 0.0, "Ta": 0.0, "V": 0.0}, "lowest_empty_state_shares": {"Si": 0.0, "O": 0.22, "Hf": 0.02, "Ta": 0.01, "V": 0.75}, "threshold_shift_V": 0.863, "largest_force_left_eV_per_angstrom": 0.113, "dopants": {"Ta": {"effective_coordination_number": 5.36, "oxygen_bond_angstrom": 1.967, "share_of_its_oxygens_on_Si": 0.2, "share_of_its_oxygens_on_Hf": 0.73}, "V": {"effective_coordination_number": 3.79, "oxygen_bond_angstrom": 1.737, "share_of_its_oxygens_on_Si": 0.22, "share_of_its_oxygens_on_Hf": 0.67}}, "Si_O_Si_bridges": 44, "oxygens_on_one_Si": 10, "O_O_bonds": 0}, "structure_from_the_learned_potentials": {"cell_angstrom": [10.5, 10.5, 30.0], "elements": "Si O Si O Si O Si Si O O O Si O Si O O O Si O O O O Si O Si O O O O Si O O O O O O Si Si Si Si Si O O O O O Si O O O O O O O O O Si O O O Si Si O O O Si O Si O O Si Si O O Hf Hf O O Hf O Hf O O O O Hf Hf O Hf O Hf O O Hf O O O O O Hf O Hf O O O O Hf O O O O Hf O O Hf O O Hf Hf O O Hf O Hf Hf O Hf O O O Hf O O O Hf O O O O O O Hf Hf O O Ta O Ta O O O O O O O O O O O V Ta O Ta O O O O O Ta O Ta V", "tags": "0101000011111101111111011001100100101110100001111000001000010100110100101212211221211221122211122111212111112212111122111222121212212212221212221111111111111111111111111111", "positions_angstrom": [[3.743, 9.258, 7.341], [5.949, 2.823, 10.754], [0.996, 9.025, 6.5], [2.693, 3.717, 9.753], [5.669, 6.847, 7.507], [3.729, 0.395, 7.555], [1.188, 6.043, 6.18], [9.689, 3.949, 5.949], [9.298, 9.203, 12.628], [4.091, 6.522, 18.968], [8.01, 1.341, 17.486], [8.683, 1.255, 9.421], [1.243, 7.907, 10.507], [4.316, 5.64, 11.952], [6.398, 7.084, 8.932], [9.786, 4.488, 13.938], [3.684, 1.83, 10.993], [8.204, 4.115, 14.045], [3.021, 6.628, 11.931], [8.705, 10.393, 10.351], [7.671, 3.553, 12.653], [2.189, 0.486, 12.581], [3.985, 4.706, 6.302], [0.983, 2.031, 10.767], [2.608, 9.916, 13.7], [5.349, 4.508, 5.376], [6.988, 3.467, 7.21], [0.186, 4.537, 9.98], [10.201, 1.63, 14.31], [10.188, 5.199, 8.615], [9.614, 4.097, 7.576], [6.764, 9.474, 12.1], [8.946, 6.193, 8.899], [3.477, 3.138, 6.54], [4.268, 4.726, 13.287], [4.702, 2.614, 8.622], [7.355, 3.504, 11.031], [0.729, 4.924, 13.328], [4.342, 3.137, 10.15], [4.295, 1.884, 7.237], [1.356, 3.609, 10.607], [2.595, 9.152, 6.192], [4.532, 5.652, 7.552], [8.241, 4.316, 5.244], [0.747, 9.041, 8.11], [4.579, 4.772, 10.674], [1.605, 7.378, 11.997], [8.1, 7.741, 10.777], [1.417, 4.037, 12.187], [8.18, 1.117, 6.205], [0.695, 7.567, 5.833], [9.844, 1.242, 8.215], [0.072, 10.287, 6.011], [0.232, 5.026, 5.363], [2.013, 10.357, 10.077], [2.716, 5.594, 5.777], [6.854, 4.629, 6.058], [5.634, 1.477, 6.425], [7.288, 1.22, 8.616], [8.568, 2.59, 10.361], [9.772, 1.103, 6.563], [8.26, 9.231, 11.382], [5.046, 8.304, 7.005], [3.22, 8.6, 8.734], [7.414, 5.089, 10.578], [7.662, 6.496, 9.812], [6.85, 6.189, 6.568], [1.77, 8.956, 9.373], [0.929, 5.877, 7.791], [10.278, 2.436, 5.765], [2.264, 1.078, 11.085], [7.044, 1.832, 7.12], [7.037, 4.788, 20.986], [3.053, 3.104, 22.744], [7.903, 10.358, 20.666], [1.804, 6.596, 24.33], [5.907, 4.851, 24.754], [8.126, 7.862, 16.969], [5.09, 8.431, 19.27], [0.658, 4.847, 24.757], [1.805, 3.099, 24.33], [9.817, 2.844, 16.951], [8.302, 3.098, 22.744], [8.992, 10.088, 18.922], [3.433, 8.933, 18.271], [9.716, 8.346, 23.226], [7.054, 3.099, 24.331], [1.729, 5.14, 20.291], [5.588, 5.11, 19.513], [0.66, 8.347, 24.75], [4.467, 8.351, 23.226], [5.582, 10.1, 22.941], [6.747, 1.486, 20.995], [7.422, 9.882, 17.197], [0.896, 2.638, 19.142], [0.66, 1.349, 24.753], [8.301, 6.602, 22.744], [9.266, 1.409, 20.812], [9.04, 8.459, 21.03], [3.759, 7.096, 16.941], [3.101, 4.852, 24.702], [8.319, 6.475, 20.676], [0.33, 6.595, 22.941], [4.373, 5.025, 21.06], [4.4, 8.213, 21.081], [10.129, 7.375, 15.201], [7.75, 3.453, 17.346], [9.63, 6.72, 19.141], [0.332, 3.099, 22.94], [3.051, 10.098, 22.742], [8.808, 10.216, 15.517], [9.717, 4.847, 23.227], [8.913, 3.27, 19.101], [5.676, 7.891, 17.201], [1.92, 9.808, 17.09], [6.485, 3.28, 19.088], [8.352, 1.352, 24.702], [1.803, 10.097, 24.327], [0.274, 4.531, 19.282], [0.988, 10.48, 19.031], [6.537, 9.817, 19.175], [9.717, 1.349, 23.226], [5.909, 1.349, 24.756], [7.053, 6.6, 24.329], [0.088, 8.715, 19.572], [3.102, 8.349, 24.701], [2.917, 6.603, 20.723], [3.101, 1.351, 24.695], [3.228, 0.932, 17.058], [8.348, 4.85, 24.699], [4.467, 4.85, 23.227], [8.496, 5.397, 16.869], [8.352, 8.35, 24.702], [8.301, 10.1, 22.745], [10.24, 9.127, 14.31], [5.581, 3.099, 22.942], [3.052, 6.599, 22.744], [5.91, 8.352, 24.753], [7.993, 2.941, 15.253], [0.328, 10.098, 22.94], [0.222, 0.689, 16.839], [4.469, 1.349, 23.225], [7.055, 10.099, 24.331], [5.58, 6.601, 22.939], [0.44, 8.339, 17.617], [5.733, 8.33, 13.162], [1.458, 10.106, 14.935], [3.661, 4.646, 15.105], [5.536, 6.757, 12.215], [0.492, 6.386, 12.631], [4.017, 9.0, 13.4], [6.622, 6.903, 19.678], [7.329, 5.381, 14.618], [1.851, 4.89, 14.529], [9.522, 4.796, 21.034], [4.828, 6.275, 15.331], [4.472, 2.976, 15.605], [6.708, 8.034, 14.692], [0.578, 5.407, 17.474], [4.394, 1.212, 15.899], [6.828, 6.499, 16.139], [1.564, 8.603, 13.109], [9.926, 6.763, 16.985], [5.83, 0.312, 16.323], [6.146, 5.099, 17.349], [1.495, 7.984, 20.624], [3.733, 0.534, 14.54], [3.129, 5.2, 16.819], [10.141, 1.417, 18.534], [2.536, 8.209, 16.003], [7.787, 3.025, 20.703], [9.41, 1.523, 15.668]]}, "structure_after_r2SCAN": {"cell_angstrom": [10.5, 10.5, 30.0], "elements": "Si O Si O Si O Si Si O O O Si O Si O O O Si O O O O Si O Si O O O O Si O O O O O O Si Si Si Si Si O O O O O Si O O O O O O O O O Si O O O Si Si O O O Si O Si O O Si Si O O Hf Hf O O Hf O Hf O O O O Hf Hf O Hf O Hf O O Hf O O O O O Hf O Hf O O O O Hf O O O O Hf O O Hf O O Hf Hf O O Hf O Hf Hf O Hf O O O Hf O O O Hf O O O O O O Hf Hf O O Ta O Ta O O O O O O O O O O O V Ta O Ta O O O O O Ta O Ta V", "tags": "0101000011111101111111011001100100101110100001111000001000010100110100101212211221211221122211122111212111112212111122111222121212212212221212221111111111111111111111111111", "positions_angstrom": [[3.743, 9.258, 7.341], [5.94, 2.879, 10.772], [0.996, 9.025, 6.5], [2.708, 3.754, 9.727], [5.669, 6.847, 7.507], [3.729, 0.395, 7.555], [1.188, 6.043, 6.18], [9.689, 3.949, 5.949], [9.305, 9.246, 12.588], [4.193, 6.697, 18.885], [8.156, 1.523, 17.438], [8.689, 1.287, 9.4], [1.227, 7.907, 10.481], [4.372, 5.732, 11.87], [6.398, 7.084, 8.932], [9.859, 4.532, 13.884], [3.691, 1.864, 10.963], [8.274, 4.198, 13.974], [3.08, 6.723, 11.882], [8.764, 10.424, 10.315], [7.711, 3.578, 12.627], [2.204, 0.591, 12.57], [3.985, 4.706, 6.302], [0.993, 2.056, 10.71], [2.671, 9.995, 13.634], [5.349, 4.508, 5.376], [6.988, 3.467, 7.21], [0.188, 4.557, 9.988], [10.283, 1.74, 14.218], [10.188, 5.199, 8.615], [9.614, 4.097, 7.576], [6.792, 9.571, 12.003], [8.946, 6.193, 8.899], [3.477, 3.138, 6.54], [4.336, 4.833, 13.22], [4.702, 2.614, 8.622], [7.36, 3.54, 11.008], [0.813, 4.946, 13.294], [4.347, 3.178, 10.124], [4.295, 1.884, 7.237], [1.373, 3.632, 10.573], [2.595, 9.152, 6.192], [4.532, 5.652, 7.552], [8.241, 4.316, 5.244], [0.747, 9.041, 8.11], [4.589, 4.839, 10.604], [1.644, 7.429, 11.963], [8.122, 7.771, 10.755], [1.479, 4.05, 12.155], [8.18, 1.117, 6.205], [0.695, 7.567, 5.833], [9.844, 1.242, 8.215], [0.072, 10.287, 6.011], [0.232, 5.026, 5.363], [2.027, 10.342, 10.108], [2.716, 5.594, 5.777], [6.854, 4.629, 6.058], [5.634, 1.477, 6.425], [7.288, 1.22, 8.616], [8.565, 2.625, 10.334], [9.772, 1.103, 6.563], [8.289, 9.27, 11.32], [5.046, 8.304, 7.005], [3.22, 8.6, 8.734], [7.415, 5.13, 10.595], [7.669, 6.518, 9.8], [6.85, 6.189, 6.568], [1.77, 8.961, 9.363], [0.929, 5.877, 7.791], [10.278, 2.436, 5.765], [2.275, 1.114, 11.045], [7.044, 1.832, 7.12], [7.151, 5.0, 20.89], [3.153, 3.344, 22.649], [8.012, 10.567, 20.574], [1.905, 6.836, 24.236], [6.008, 5.09, 24.66], [8.22, 8.022, 16.875], [5.195, 8.62, 19.154], [0.758, 5.087, 24.662], [1.905, 3.338, 24.236], [9.948, 3.007, 16.85], [8.403, 3.337, 22.65], [9.123, 10.3, 18.86], [3.524, 9.084, 18.171], [9.816, 8.586, 23.132], [7.155, 3.338, 24.236], [1.841, 5.344, 20.249], [5.69, 5.293, 19.426], [0.76, 8.587, 24.656], [4.567, 8.59, 23.131], [5.682, 10.34, 22.846], [6.86, 1.694, 20.915], [7.554, 10.066, 17.124], [1.012, 2.85, 19.066], [0.76, 1.588, 24.659], [8.402, 6.841, 22.649], [9.364, 1.64, 20.719], [9.156, 8.677, 20.949], [3.866, 7.218, 16.843], [3.201, 5.092, 24.608], [8.413, 6.695, 20.581], [0.431, 6.835, 22.846], [4.491, 5.248, 20.986], [4.516, 8.436, 20.979], [10.221, 7.537, 15.126], [7.87, 3.644, 17.263], [9.714, 6.929, 19.047], [0.433, 3.338, 22.846], [3.151, 10.338, 22.648], [8.911, 10.381, 15.464], [9.818, 5.086, 23.133], [9.034, 3.513, 19.006], [5.77, 8.032, 17.114], [2.032, 9.941, 16.985], [6.608, 3.462, 19.012], [8.452, 1.592, 24.607], [1.904, 10.337, 24.233], [0.4, 4.742, 19.22], [1.115, 10.672, 18.941], [6.659, 9.989, 19.1], [9.818, 1.589, 23.132], [6.009, 1.588, 24.661], [7.153, 6.839, 24.235], [0.198, 8.924, 19.476], [3.202, 8.588, 24.606], [3.034, 6.818, 20.631], [3.201, 1.59, 24.601], [3.349, 1.074, 16.972], [8.449, 5.09, 24.604], [4.567, 5.09, 23.132], [8.629, 5.559, 16.757], [8.452, 8.589, 24.608], [8.401, 10.34, 22.65], [10.311, 9.273, 14.217], [5.681, 3.339, 22.847], [3.152, 6.839, 22.649], [6.01, 8.591, 24.659], [8.085, 3.041, 15.202], [0.429, 10.337, 22.846], [0.348, 0.86, 16.752], [4.569, 1.588, 23.13], [7.155, 10.339, 24.237], [5.681, 6.84, 22.845], [0.527, 8.541, 17.524], [5.772, 8.424, 13.056], [1.548, 10.216, 14.881], [3.76, 4.729, 15.036], [5.595, 6.846, 12.12], [0.582, 6.422, 12.641], [4.052, 9.07, 13.319], [6.713, 7.095, 19.596], [7.424, 5.481, 14.54], [1.929, 4.891, 14.501], [9.63, 5.031, 20.955], [4.93, 6.383, 15.244], [4.615, 3.072, 15.518], [6.771, 8.131, 14.582], [0.724, 5.624, 17.427], [4.51, 1.321, 15.807], [6.933, 6.657, 16.024], [1.601, 8.692, 13.041], [10.033, 6.938, 16.904], [5.963, 0.453, 16.262], [6.276, 5.268, 17.274], [1.602, 8.182, 20.52], [3.849, 0.597, 14.473], [3.271, 5.306, 16.756], [10.279, 1.617, 18.432], [2.636, 8.322, 15.912], [7.898, 3.232, 20.602], [9.512, 1.675, 15.595]]}, "run_times": ["melt and quench of 2 cells with the learned potential PET-MAD, 64 runs (172 atoms): 2,149 to 5,078 s each on 4 vCPUs (AMD EPYC, Intel Xeon).", "r²SCAN relaxation, 128 runs (172 atoms): 144 to 738 s each on 16 vCPUs (AMD EPYC, Intel Xeon).", "HSE06 single point, 4 runs (172 atoms): 580 to 1,245 s each on 16 vCPUs (AMD EPYC, Intel Xeon)."]}